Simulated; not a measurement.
{"formula": "Mo3Fe3N", "space_group": "Fd-3m", "property": "dilute substitutional solute", "of": {"solute": "Sb"}, "method": {"name": "r²SCAN supercell, relaxed in a fixed cell and corrected for its strain", "program": "dft", "known_error": "In pure non-magnetic metals, plain r²SCAN missed 22 measured heats of solution by 0.13 eV on average and up to 0.5, 32 changes of volume by 0.6 Å³ and up to 3.8, with transition metals' the worst, and 18 bindings with a vacancy by 0.07 eV and up to 0.2, and all three heats at saturation were 0.3 to 0.7 eV too high; no compound was checked; no magnet was checked in this functional."}, "notes": ["One atom of Sb took the place of one of Fe or Mo or N in a ferromagnetic supercell of 112 atoms that repeats every 11.2 Å, and the atoms were relaxed in the fixed cell. Each of four unlike sites was calculated.", "An element's sites are numbered in the order in which the structure lists them.", "The remaining notes are on the crystal's structure and ground state.", "r²SCAN can give a metal moments that are too large, or that the real one lacks, and can choose the wrong order.", "r²SCAN puts the magnetic metals Cr, Fe and Co too low in energy beside many of their compounds, so this crystal's energy above the hull may be too high."], "caution": "Some of these results are doubtful; see the notes after them.", "structure": {"origin_choice": 2, "cell": {"a": 11.154}, "sites": [["Mo", "48f", 0.4318, 0.125, 0.125], ["Fe", "16c", 0, 0, 0], ["Fe", "32e", 0.2069, 0.2069, 0.2069], ["N", "16d", 0.5, 0.5, 0.5]], "relaxed_in": "r²SCAN", "starting_structure": "a calculated one from the Materials Project"}, "values": {"replaces": "Fe", "site": ["Fe", "16c", 0, 0, 0], "heat_of_solution_from_its_element_eV": 0.24, "chemical_potential_of_the_replaced_atom_for_that_heat_from_its_element_eV": 0.0, "heat_of_solution_at_saturation_eV": 0.24, "change_of_volume_Å3_per_solute_atom": 6.7}, "ground_state": {"method": "r²SCAN", "program": "dft", "energy_above_hull_meV_per_atom": 26, "magnetic_order": "ferromagnetic"}, "notes_on_the_results": {"notes": ["Its heat of solution on Fe1 is 0.24 eV, counted from rhombohedral Sb (space group R-3m). By these energies the host lies above a mixture of other phases, and so can't grow in equilibrium. The conditions that those would set stand in for its growth, with a chemical potential, counted from the element at 0 K, of 0.00 eV for Fe. The heat would be 0.56 eV on Fe2, 1.91 eV on Mo and 5.15 eV on N. None of the compounds of Sb that were calculated would form first in that growth, so the heat at saturation is the same. The higher the heat at saturation, the less dissolves. The host lies 26 meV per atom above its competing phases of other formulas, and is taken as level with them for the chemical potentials, which is a convention: setting them by the host and some of those phases could move a heat by many times that much.", "With the Sb on Fe1, relaxing moves the nearest atoms: 6 Fe by 0.12 Å outwards; 6 Mo by 0.03 Å outwards. The Sb stays on the site, and as nearest neighbours has 6 Fe at 2.53 Å and 6 Mo at 2.86 Å. By the cell's stress and the host's bulk modulus, each atom of Sb would swell the crystal by 6.7 Å³, or 54% of a mean atom's volume. For the fixed cell's strain, 0.02 eV has been taken off its energy there. The Sb has next to no moment. It changes the crystal's net moment by −4.14 μB.", "On Fe2 the Sb would change the volume by +6.1 Å³, and has 6 Fe at 2.51 to 2.64 Å and 6 Mo at 2.75 to 2.87 Å. On Mo it would change the volume by +6.0 Å³, and has 2 N at 2.54 Å, 6 Fe at 2.65 to 2.69 Å and 4 Mo at 2.91 Å. On N it would change the volume by +18.1 Å³, ends 0.99 Å off the site, and has 6 Mo at 2.47 to 2.78 Å.", "No site between the atoms was calculated. Each cell was relaxed again after the Sb had been pushed 0.3 Å off its place, so that no symmetry could hold it. That lowered the cell's energy by 0.38 eV for the lone Sb on N, and the results above are for that form. A lower form may still have been missed. Zero-point motion and the entropy of vibrations are left out."]}, "run_times": {"this_property": ["Choice of a supercell, 2 runs: 2 s each on 16 vCPUs (AMD EPYC).", "r²SCAN single point, 7 runs (spin-polarised): from 21 s (28 atoms, 432 k-points) to 13 min (112 atoms, 108 k-points) on 16 vCPUs (AMD EPYC), summing to 31 min.", "r²SCAN single point (112 atoms, 108 k-points, spin-polarised): 29 min on 32 vCPUs (Intel Xeon).", "r²SCAN relaxation in a fixed cell, 13 runs (112 atoms, 3×3×3 k-mesh, spin-polarised): from 1.8 min (5 steps) to 15 min (6 steps) on 16 vCPUs (AMD EPYC), summing to 1.7 h.", "Together these used 51 vCPU-hours.", "Its runs, timed or not, include those on the perfect crystal, but not any shared ones behind its elements' energies and its competing phases."]}}